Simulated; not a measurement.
{"formula": "GaVO3", "space_group": "P6_3/mmc", "property": "phonon spectrum", "method": {"name": "harmonic phonons by finite displacements in r²SCAN+U", "program": "Our DFT code for the forces and phonopy 4.13 for the interpolation, with our own scripts for the force constants and sums", "known_error": "In our tests of r²SCAN, 11 of 136 crystals with a measured structure had an imaginary mode, and in 7 crystals whose lowest mode was at 20i to 73i cm⁻¹, VASP's lay within 9 cm⁻¹ of it."}, "notes": ["The force constants are from frozen waves at 8 distinct wavevectors, on a superlattice that is at least 11 Å across.", "The LO–TO splitting is from Born charges and ε∞ found by perturbation theory in our DFT code with PBEsol+U, on the crystal as relaxed in PBEsol+U, with a U of 2.4 eV on V, so the longitudinal modes and the highest frequency are less sure than the rest.", "The optical frequencies at Γ are without the shift of the longitudinal modes.", "The zone's boundary is listed only where a wave doubles the cell.", "The dispersion's lines are in the reciprocal axes of the conventional cell, and run from Γ up to the wave that doubles the primitive cell. A point with * is interpolated, which is least sure for the lowest branches, and can make a real mode imaginary. At ζ = 0 the longitudinal modes have their shift for that direction.", "A negative frequency is an imaginary one.", "The remaining notes are on the crystal's structure and ground state.", "In our tests on oxides, the gap in r²SCAN with a U missed measured ones by 0.5 eV on average, and was about as often too wide as too narrow.", "r²SCAN+U can choose the wrong magnetic order, or give one to a crystal that really has none."], "caution": "Some of these results are doubtful; see the notes after them.", "values": {"has_imaginary_modes": true, "most_imaginary_frequency_cm-1": -133, "most_imaginary_at": "K", "highest_frequency_cm-1": 747, "optical_frequencies_at_gamma_cm-1": [96, 109, 109, 122, 122, 164, 164, 173, 205, 308, 404, 404, 405, 405, 426, 426, 426, 427, 427, 560, 651, 652, 652, 652, 652, 653, 678], "highest_longitudinal_frequency_at_gamma_cm-1": 735, "frequencies_at_zone_boundary_cm-1": {"M": [-94, 128, 156, 156, 171, 173, 194, 237, 239, 246, 281, 281, 316, 346, 388, 398, 410, 418, 426, 437, 456, 474, 525, 549, 556, 581, 666, 668, 724, 730], "L": [27, 27, 143, 143, 177, 177, 229, 229, 238, 238, 281, 281, 337, 337, 391, 391, 415, 415, 432, 432, 461, 461, 535, 535, 573, 573, 667, 667, 727, 727], "A": [62, 62, 62, 62, 101, 101, 152, 152, 152, 152, 249, 249, 405, 405, 405, 405, 426, 426, 426, 426, 428, 428, 652, 652, 652, 652, 652, 652, 675, 675]}, "dispersion_cm-1": {"(ζ, 0, 0)": {"ζ = 0": [0, 0, 0, 96, 109, 109, 122, 122, 164, 164, 173, 205, 308, 404, 404, 405, 405, 426, 426, 426, 427, 555, 560, 651, 652, 652, 652, 653, 678, 735], "ζ = 1/4*": [-69, 80, 84, 139, 153, 155, 161, 191, 209, 222, 258, 260, 287, 308, 367, 370, 386, 399, 427, 430, 493, 522, 532, 561, 616, 635, 659, 661, 736, 747], "ζ = 1/2": [-94, 128, 156, 156, 171, 173, 194, 237, 239, 246, 281, 281, 316, 346, 388, 398, 410, 418, 426, 437, 456, 474, 525, 549, 556, 581, 666, 668, 724, 730]}, "(ζ, ζ, 0)": {"ζ = 0": [0, 0, 0, 96, 109, 109, 122, 122, 164, 164, 173, 205, 308, 404, 404, 405, 405, 426, 426, 426, 427, 555, 560, 651, 652, 652, 652, 653, 678, 735], "ζ = 1/3": [-133, 149, 170, 170, 210, 210, 233, 235, 301, 301, 315, 315, 319, 337, 337, 344, 369, 369, 405, 433, 470, 470, 540, 540, 543, 551, 699, 699, 709, 709], "ζ = 1/2": [-94, 128, 156, 156, 171, 173, 194, 237, 239, 246, 281, 281, 316, 346, 388, 398, 410, 418, 426, 437, 456, 474, 525, 549, 556, 581, 666, 668, 724, 730]}, "(0, 0, ζ)": {"ζ = 0": [0, 0, 0, 109, 109, 122, 122, 164, 164, 173, 205, 267, 404, 404, 405, 405, 420, 426, 426, 426, 427, 427, 651, 652, 652, 652, 652, 653, 655, 678], "ζ = 1/4*": [31, 31, 52, 89, 89, 137, 137, 145, 161, 161, 226, 262, 405, 405, 405, 405, 423, 426, 426, 427, 427, 428, 651, 652, 652, 652, 652, 652, 664, 679], "ζ = 1/2": [62, 62, 62, 62, 101, 101, 152, 152, 152, 152, 249, 249, 405, 405, 405, 405, 426, 426, 426, 426, 428, 428, 652, 652, 652, 652, 652, 652, 675, 675]}}, "density_of_states": {"bin_width_cm-1": 40, "percent_of_modes": [0, 2, 3, 7, 9, 7, 4, 8, 5, 10, 9, 2, 4, 7, 3, 2, 6, 2, 6], "percent_imaginary": 2.5}, "mean_frequency_cm-1": null, "zero_point_energy_meV_per_atom": null, "vibrational_entropy_J_per_K_mol_atoms": null, "isochoric_heat_capacity_J_per_K_mol_atoms": null}, "structure": {"cell": {"a": 3.212, "c": 11.615}, "sites": [["Ga", "2c", "1/3", "2/3", 0.25], ["V", "2a", 0, 0, 0], ["O", "2b", 0, 0, 0.25], ["O", "4f", "1/3", "2/3", 0.0805]], "relaxed_in": "r²SCAN+U (U = 1 eV on V)", "starting_structure": "a calculated one from the Alexandria database"}, "ground_state": {"method": "r²SCAN+U", "program": "our DFT code", "energy_above_hull_meV_per_atom": 63, "magnetic_order": "ferromagnetic", "kind_of_order_is_decided_in_this_method": false}, "notes_on_the_results": {"notes": ["There are imaginary modes at 4 of the 8 wavevectors that were calculated. The lowest calculated mode is 133i cm⁻¹ at K. It has 57% of its kinetic energy on O and 43% on V. O moves furthest. So the crystal would distort at 0 K, unless zero-point motion prevents it. Heat can make such a structure stable, which harmonic phonons can't show.", "The sums over the modes don't count as values, since they need every mode to be real. With every imaginary mode, which is 2.5% of all, taken as a real one of the same size, the sums over the zone give a mean frequency of 375 cm⁻¹, a zero-point energy of 69.8 meV per atom, and at 298 K an entropy of 18.1 and a heat capacity of 18.7 J/(K·mol of atoms).", "The forces are those of its calculated ferromagnetic order at 0 K.", "The remaining notes are on the crystal's structure and ground state.", "The crystal lies 63 meV per atom above another structure of this formula, one from our own calculations in space group C2/c.", "The magnetic order is undecided, since the lowest states are too close to rank with confidence.", "The gap depends on the order: in r²SCAN+U and on the same k-points, another state, with opposed spins and no net moment, has a gap that is 0.09 eV wider."]}, "run_times": {"this_property": ["Our DFT code, r²SCAN+U single point (10 atoms, 432 k-points, spin-polarised): 20 s on 4 vCPUs (AMD EPYC).", "Our DFT code, r²SCAN+U single point, 37 runs (spin-polarised): from 37 s (10 atoms, 432 k-points) to 8.2 min (60 atoms, 72 k-points) on 16 vCPUs (AMD EPYC), summing to 1.8 h.", "Our DFT code, PBEsol+U single point, 5 runs (10 atoms, spin-polarised): from 5 s (72 k-points, light settings) to 13 s (576 k-points) on 4 vCPUs (AMD EPYC), summing to 41 s.", "Our DFT code, PBEsol+U search for the lowest filling of the orbitals, 2 runs (10 atoms, 50 k-points, spin-polarised, light settings): 3 to 16 s each on 4 vCPUs (AMD EPYC).", "Our DFT code, PBEsol+U relaxation (10 atoms, 98 k-points, spin-polarised, 6 steps): 12 s on 4 vCPUs (AMD EPYC).", "Our DFT code, PBEsol+U single point with band energies, 3 runs (10 atoms, 576 k-points, spin-polarised): from 11 s (bands at 14 k-points) to 16 s (bands at 80 k-points) on 4 vCPUs (AMD EPYC), summing to 40 s.", "Our DFT code, PBEsol+U DFPT permittivity and Born charges with their ground state (10 atoms, 300 k-points, 400-point k-mesh for the field's response in a reduced basis, 784-point k-mesh for the sum of the electric susceptibility, spin-polarised): 2.2 min on 16 vCPUs (AMD EPYC).", "phonopy, phonon spectrum and thermal properties from given force constants (10 atoms): 3 s on 4 vCPUs (Intel Xeon).", "phonopy, phonon density of states from given force constants (10 atoms): 2 s on 4 vCPUs (AMD EPYC).", "phonopy, phonon dispersion from given force constants (10 atoms): 1 s on 4 vCPUs (Intel Xeon).", "Together these used 29 vCPU-hours."]}}